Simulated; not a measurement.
{"formula": "SrGa2O4", "space_group": "P2_1", "property": "point defect", "of": {"defect": "interstitial Ga"}, "method": {"name": "DD-RSH-CAM supercell at one k-point, with the atoms held where r²SCAN left them after a search in PBEsol, and corrected for its size", "program": "VASP 6.6.1, with our DFT code for the band gap and the permittivities, and pydefect 0.10.1 for the correction"}, "notes": ["Charges from +3 to +1 were calculated, in a supercell of 56 atoms whose images lie 9.7 Å apart. There, at one mean-value k-point, away from Γ, VASP relaxed nine defect structures with PBEsol, and then, with r²SCAN, the best at each charge that the defect held. A relaxation stops, often at its first step in the second functional, once it is predicted to gain under 4 meV more in the first or 8 meV in the second, and that gain is counted. One that runs out of steps may have up to 50 meV left. The size correction (after Kumagai and Oba) uses a static permittivity of 7.8 to 11.1 by axis.", "Only its likeliest places were calculated, so a lower one may have been missed. Only the nearest neighbours are listed, so longer bonds may be left out.", "In our tests on nine oxides of Zn, Cd or main-group metals, DD-RSH-CAM's gap was always wider than the measured one, by 0.7 eV on average. So this gap may be too wide, and levels may lie nearer one edge or both than is given.", "The remaining notes are on the crystal's structure and ground state.", "The gap in r²SCAN is typically 20 to 30% too narrow, by our tests."], "caution": "Some of these results are doubtful; see the notes after them.", "structure": {"cell": {"a": 5.316, "b": 8.984, "c": 8.496, "beta": 93.77}, "sites": [["Sr", "2a", 0.1964, 0, 0.0361], ["Sr", "2a", 0.2459, 0.008, 0.49], ["Ga", "2a", 0.1927, 0.6756, 0.3242], ["Ga", "2a", 0.2239, 0.6726, 0.7159], ["Ga", "2a", 0.2694, 0.3449, 0.2024], ["Ga", "2a", 0.2942, 0.333, 0.8094], ["O", "2a", 0.0627, 0.7931, 0.852], ["O", "2a", 0.0894, 0.4841, 0.7298], ["O", "2a", 0.0961, 0.7361, 0.5201], ["O", "2a", 0.1165, 0.1568, 0.7898], ["O", "2a", 0.3419, 0.4925, 0.3469], ["O", "2a", 0.3694, 0.4075, 0.0103], ["O", "2a", 0.3944, 0.8293, 0.2699], ["O", "2a", 0.4293, 0.1685, 0.2643]], "relaxed_in": "r²SCAN", "starting_structure": "a guess, made by putting other elements into another crystal's structure, and relaxing or resizing it with learned potentials"}, "values": {"host_band_gap_eV": 6.79, "stable_charges": null, "transition_levels": [{"charges": "+3/+1", "above_valence_band_eV": 4.39, "below_conduction_band_eV": 2.4}, {"charges": "+1/0", "above_valence_band_eV": null, "below_conduction_band_eV": null}]}, "ground_state": {"method": "r²SCAN", "program": "our DFT code", "energy_above_hull_meV_per_atom": 7, "magnetic_order": "none"}, "notes_on_the_results": {"notes": ["VASP then ran DD-RSH-CAM on three of the defect's structures and on the perfect cell, with the atoms held. Those are the states that were stable in r²SCAN or might become so, and the hybrid hasn't tested any other charge. The valence-band top is the perfect cell's highest level, moved by r²SCAN's step from its k-point to the true top, and the gap of 6.8 eV is DD-RSH-CAM's by our DFT code. DD-RSH-CAM's share of exact exchange falls from 100% at short range to 32% at long range, which is the inverse of the crystal's electronic permittivity, and is half way between at 0.4 Å.", "The study in r²SCAN has these doubts. No charge more negative than +1 was calculated. The defect may rearrange again to take more carriers, so which of those are stable isn't known. The hybrid ran only on its structures, so a level beside a charge of 0 isn't settled here either.", "As the Fermi level rises through the gap, the defect's charge seems to go from +3 to +1, then 0. (+3/+1) lies 4.39 eV above the valence-band top and 2.40 eV below the conduction-band bottom. It takes more than one electron at once (negative U), and there the charge +2 lies 0.41 eV higher. (+1/0) is shallow: no supercell had that charge, and a hydrogen-like model with a calculated band mass of 0.38 free-electron masses binds it by roughly 0.058 eV. No negative state was found to be stable in the gap.", "Counting from the valence-band top, the study from r²SCAN's energies, in HSE06's gap of 4.8 eV, has (+3/+1) at 2.76 eV; (+1/0) shallow, about 0.058 eV from the conduction-band bottom by a hydrogen-like model. That puts (+3/+1) 2.05 eV below HSE06's conduction-band bottom. Not all of that study's levels are settled.", "At a charge of +3, it has 5 O at 1.89 to 2.14 Å. At a charge of +1, it has 3 O at 2.06 to 2.12 Å.", "No run was made at a charge of 0, so a deeper state there isn't ruled out. No run was made at a negative charge, since the search stops where PBEsol shows no level of the defect's own for more electrons, so such a state isn't ruled out. No search was made for a distortion that traps its electron on the host's atoms, and one so light is taken to stay free.", "The remaining notes are on the crystal's structure and ground state.", "The crystal lies 7 meV per atom above another structure of this formula, one from the Materials Project in space group P2_1/c."], "on_the_method": {"known_error": "This sort of defect wasn't checked systematically, but donors' levels deeper than 0.1 eV were 0.4 eV from measured ones on average, and anion vacancies' 0.2 eV."}}, "run_times": {"this_property": ["Our DFT code, r²SCAN DFPT permittivity and Born charges with their ground state (28 atoms, 24 k-points, further k-points of its own for the field's response): 62 s on 16 vCPUs (Intel Xeon).", "Our DFT code, RPA@r²SCAN dielectric matrix at one q-point with its ground state (28 atoms, 2 k-points, 1,689 empty bands, 150 eV screening cutoff): 92 s on 16 vCPUs (Intel Xeon).", "Our DFT code, DD-RSH-CAM single point (28 atoms, 16 k-points): 4.0 min on 16 vCPUs (Intel Xeon).", "Our DFT code, r²SCAN single point (28 atoms, 24 k-points): 35 s on 4 vCPUs (Intel Xeon).", "Our DFT code, HSE06 single point (28 atoms, 16 k-points): 3.2 min on 16 vCPUs (Intel Xeon).", "Our DFT code, r²SCAN single point with band energies (28 atoms, 54 k-points, bands at 4 k-points): 11 s on 16 vCPUs (AMD EPYC).", "Our DFT code, r²SCAN DFPT Γ-point phonons, permittivity and Born charges with their ground state (28 atoms, 24 k-points, further k-points of its own for the field's response): 6.7 min on 16 vCPUs (Intel Xeon).", "pydefect, finite-size charge corrections, 15 runs: 2 to 3 s each on 4 vCPUs, summing to 32 s.", "Its runs, timed or not, include those on the perfect crystal, and the semilocal search for the defect's structures."]}}